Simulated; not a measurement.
{"formula": "LiGdF4", "space_group": "I4_1/a", "property": "the electronic and static permittivities, Born charges and optical vibrations at Γ", "method": {"name": "the dielectric response, starting from the crystal as relaxed in BLYP", "program": "our DFT code", "run_in": "BLYP", "as_run": ["Our DFT code calculated the response to a field and the vibrations at Γ by perturbation theory in BLYP, for the relaxed crystal, in its magnetic order."], "by_quantity": ["birefringence: BLYP, of the electrons alone, at long wavelengths; in size", "refractive index: BLYP, of the electrons alone, at long wavelengths"], "in_general": "Perturbation theory gives the electronic permittivity and, except in most magnets, the Born charges. Where it can't take the ground state's functional, another stands in. Harmonic vibrations give the ions' part. Against measurements, r²SCAN's electronic permittivity was typically 5% off (HSE06's 2%), at worst 31% high or 66% low, and the top frequency 3%. Across 120 crystals, r²SCAN's static permittivity was typically 4% off below 20, and 21% above. Our DFT code gives the electrons' response and force constants. A repeat uses VASP. Our own scripts take slopes where runs give only forces or Berry phases, impose symmetry and sum rules, find the modes, and apply Gonze and Lee's formulas."}, "notes": ["Our DFT code calculated the response to a field and the vibrations at Γ by perturbation theory in BLYP, for the relaxed crystal, in its magnetic order."], "structure": {"origin_choice": 2, "cell": {"a": 5.315, "c": 11.15}, "sites": [["Li", "4a", 0, 0.25, 0.125], ["Gd", "4b", 0, 0.25, 0.625], ["F", "16f", 0.1613, 0.03, 0.7956]], "relaxed_in": "BLYP", "starting_structure": "a calculated one, made by putting other elements into a structure from the Materials Project or the Crystallography Open Database and relaxing it with the learned potential PET-OMat"}, "values": {"electronic_permittivity": 2.38, "static_permittivity": 8.8, "refractive_index": 1.543, "birefringence": 0.044, "lowest_optical_vibration_at_Γ_in_cm⁻¹": 119, "highest_vibration_at_Γ_without_the_longitudinal_shift_in_cm⁻¹": 414, "highest_vibration_at_Γ_with_the_longitudinal_shift_in_cm⁻¹": 523}, "notes_on_the_results": {"notes": ["Electronic permittivity ε∞, with the ions held: 2.34 in the plane of a and b and 2.47 along c, with a mean of 2.38. Well below the gap and above the vibrations, the mean gives a refractive index of 1.543, and the birefringence is 0.044, with the higher index for a field along c.", "Born charges in e, as means over directions: Li +1.12, Gd +3.66, F −1.20 (principal values −1.67, −1.19 and −0.73).", "Static permittivity, with the ions free and the cell held: 8.56 in the plane of a and b and 9.30 along c, with a mean of 8.81. Of the 6.43 that the ions add to the mean, 1.88 comes from the vibration at 134 cm⁻¹ (kinetic energy 89% F and 10% Gd), 1.53 from that at 185 cm⁻¹ (75% F and 25% Gd) and 1.11 from that at 246 cm⁻¹ (81% F and 16% Gd). The polar vibrations' mean frequency, weighted by what each adds and taken over inverse squares, is 187 cm⁻¹.", "Optical vibrations at Γ, without the longitudinal shift, run from 119 to 414 cm⁻¹, and number 33. The lowest one's kinetic energy is 78% Gd and 21% F, and the highest one's 100% F. With the field that a long polar wave brings, the highest frequency in any direction is 523 cm⁻¹, and that vibration's kinetic energy is 58% Li and 37% F."]}, "run_times": {"this_calculation": ["Our DFT code, BLYP DFPT Γ-point phonons, permittivity and Born charges with their ground state (12 atoms, 75 k-points, spin-polarised): 2.1 min on 16 vCPUs (AMD EPYC)."]}}